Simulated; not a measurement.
{"formula": "Rb4NaI5", "space_group": "R-3m", "property": "band gap", "method": {"name": "HSE06, without phonons or spin–orbit coupling, but for the values that name the coupling", "program": "dft"}, "notes": ["The change that spin–orbit coupling makes to the gap is from HSE06 made self-consistent with it."], "structure": {"cell": {"a": 4.999, "c": 62.649}, "sites": [["Rb", "6c", 0, 0, 0.2017], ["Rb", "6c", 0, 0, 0.395], ["Na", "3a", 0, 0, 0], ["I", "3b", 0, 0, 0.5], ["I", "6c", 0, 0, 0.0966], ["I", "6c", 0, 0, 0.3068]], "relaxed_in": "r²SCAN+rVV10", "starting_structure": "a calculated one from the Alexandria database"}, "values": {"band_gap_eV": 4.77, "gap_type": "direct", "valence_top_at": "Γ", "conduction_bottom_at": "Γ", "least_direct_gap_eV": 4.77, "band_gap_with_spin_orbit_eV": 4.44, "least_direct_gap_with_spin_orbit_eV": 4.44}, "ground_state": {"method": "r²SCAN+rVV10", "program": "dft", "energy_above_hull_meV_per_atom": 13, "band_gap_eV": 4.3, "band_gap_with_spin_orbit_eV": 4.01, "magnetic_order": "none"}, "notes_on_the_results": {"on_the_method": {"known_error": "In our tests on ten ionic halides to which it gave 4 to 6 eV, HSE06 was 1.1 to 2.6 eV narrower than the measured band gap."}}, "run_times": {"this_property": ["HSE06 single point with band energies (10 atoms, 16 k-points, bands at 3 k-points): 14 s on 16 vCPUs (AMD EPYC).", "HSE06 single point (10 atoms, 16 k-points): 9 s on 16 vCPUs (Intel Xeon).", "HSE06+SOC single point (10 atoms, 16 k-points): 72 s on 16 vCPUs (Intel Xeon).", "Together these used 25 vCPU-minutes."]}}